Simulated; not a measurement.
{"formula": "PdPtBi2", "space_group": "P-3m1", "property": "plasma frequency and Fermi velocity", "method": {"name": "r²SCAN", "program": "The DFT code and BoltzTraP2 26.3.1", "known_error": "In our tests on 28 metals, its plasma frequencies missed the measured ones by 13% in the median and were mostly too high, most of all in the magnets Fe and FeSn, at 1.7 and 2.6 times the measured."}, "notes": ["BoltzTraP2 interpolated the bands from 606 irreducible k-points. The sums over the Fermi surface are at 300 K, without spin–orbit coupling. The plasma frequency is Drude's, unscreened. All electrons are taken to have one mean free path λ, which isn't calculated. Correlations that make electrons heavier are left out."], "structure": {"cell": {"a": 4.328, "c": 5.631}, "sites": [["Pd", "1a", 0, 0, 0], ["Pt", "1b", 0, 0, 0.5], ["Bi", "2d", "1/3", "2/3", 0.2557]], "relaxed_in": "r²SCAN", "starting_structure": "a calculated one from the Materials Project"}, "values": {"plasma_frequency_eV": 6.87, "rms_fermi_velocity_1e5_m_per_s": 9.14, "resistivity_times_mean_free_path_1e-16_ohm_m2": 10.2, "lowest_plasma_frequency_eV": 6.04, "highest_plasma_frequency_eV": 7.26, "resistivity_times_mean_free_path_along_best_axis_1e-16_ohm_m2": 9.06, "resistivity_times_mean_free_path_along_worst_axis_1e-16_ohm_m2": 13.5}, "ground_state": {"method": "r²SCAN", "program": "dft", "energy_above_hull_meV_per_atom": 0, "magnetic_order": "none"}, "notes_on_the_results": {"notes": ["The plasma frequency is 7.26 eV in the ab plane and 6.04 along c, with a root mean square of 6.87. On their own k-mesh, these sums have 0.49 states per eV and atom at the Fermi level.", "The resistivity times λ is 9.06 × 10⁻¹⁶ Ω m² in the ab plane and 13.5 along c, with a harmonic mean of 10.2."]}, "run_times": {"this_property": ["r²SCAN single point with band energies, 4 runs (4 atoms, 486 k-points): from 9 s (bands at 101 k-points) to 27 s (bands at 320 k-points) on 4 vCPUs (AMD EPYC), summing to 70 s.", "r²SCAN single point with band energies (4 atoms, 486 k-points, bands at 606 k-points): 9 s on 16 vCPUs (AMD EPYC).", "BoltzTraP2, band interpolation and Boltzmann transport, 3 runs (4 atoms, 6 bands): from 12 s (231 irreducible k-points) to 17 s (606 irreducible k-points) on 4 vCPUs (AMD EPYC), summing to 44 s.", "Together these used 10 vCPU-minutes."]}}